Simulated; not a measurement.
{"material": "amorphous SiO₂/largely crystalline HfO₂ with an oxide layer of 75% Ta and 25% Dy", "family": "dipole layers between amorphous silica and largely crystalline hafnia", "design": {"dopant": "Dy", "codopant": "Ta", "share": 75}, "added_cations_1e14_per_cm2": {"Dy": 1.81, "Ta": 5.44}, "method": "Learned potentials made this structure. NEP89 quenched the two films, and PET-MAD relaxed them, and then, with every mass set to 25 u, melted the middle of the stack at 5000 K, held it at 3200 K for 4.5 ps, cooled it to 1400 K in 9 ps and then to 100 K, and relaxed it. r²SCAN in our DFT code at 500 eV (PAW, Γ point, dipole correction) then relaxed it for up to 12 steps, towards 0.12 eV/Å. Atoms tagged 0 stayed where the potentials put them, and those tagged 2 moved as one body. The undoped stacks' and crystalline oxides' values were calculated beforehand in our DFT code, with the same PAW files. A threshold shift is the vacuum step of a blank, which is the same stack with a layer of HfO₂, less this stack's. The learned potential is poor for open 4f shells, so it melted Y in place of Dy, and only the DFT relaxation tells the two apart. There Dy is trivalent, with its 4f electrons held in the core, so their levels are left out of the gap.", "check_against_measurements": "This method missed its check: for six elements, differences between mean shifts were 0.32 V off, where 0.25 was allowed and predicting no change gives 0.44. That supports a large change's direction, and not its size. The other quantities are unchecked. Measured with Dy alone, in other stacks: about −0.25 V from a 1 nm cap, of which an unknown share reached the interface (Van Elshocht et al., Journal of Vacuum Science and Technology B 27, 209, 2009).", "limits": "There is no silicon channel, gate metal or fixed charge, and the layer was put at the interface by hand. The potentials have no explicit long-range electrostatics. PET-MAD's energies favour large dipoles more than r²SCAN's do, so it probably exaggerates differences between layers. The slab's free faces can set its gap. The melt's height is fixed by an assumed volume for each oxide, which the added thickness mostly repeats.", "note": "This is one small glass. Its step scatters from glass to glass by 0.6 to 1.2 V, depending on the layer, so only the mean of many is a prediction. A state's shares are as our DFT code divides it among the atoms, and another division would give other shares.", "caution": "Some of these results are doubtful; see the notes after them.", "zero_of_the_shifts": "The blank only adds HfO₂ to HfO₂, which should shift nothing, yet its vacuum step lies 0.26 ± 0.05 V from that of the stack with no layer, for an unknown cause. So the zero of these shifts is unsure by about that much, and those from the blank were mostly more negative than the measured ones. This layer's mean shift is negative from the blank and positive from the stack with no layer, so the calculation doesn't show which way it moves a threshold.", "threshold_shift_of_all_cells_V": {"mean": -0.129, "standard_error": 0.079, "cells": 127, "mean_from_the_stack_with_no_layer": 0.136}, "r2SCAN": {"vacuum_step_hafnia_less_silica_eV": -1.735, "slab_gap_eV": 3.716, "highest_filled_state_shares": {"Si": 0.0, "O": 0.93, "Hf": 0.07, "Ta": 0.0, "Dy": 0.0}, "lowest_empty_state_shares": {"Si": 0.01, "O": 0.37, "Hf": 0.07, "Ta": 0.55, "Dy": 0.0}, "threshold_shift_V": 0.041, "largest_force_left_eV_per_angstrom": 0.111, "dopants": {"Dy": {"effective_coordination_number": 5.53, "oxygen_bond_angstrom": 2.273, "share_of_its_oxygens_on_Si": 0.4, "share_of_its_oxygens_on_Hf": 0.3}, "Ta": {"effective_coordination_number": 4.81, "oxygen_bond_angstrom": 1.922, "share_of_its_oxygens_on_Si": 0.39, "share_of_its_oxygens_on_Hf": 0.43}}, "Si_O_Si_bridges": 41, "oxygens_on_one_Si": 14, "O_O_bonds": 0}, "structure_from_the_learned_potentials": {"cell_angstrom": [10.5, 10.5, 30.0], "elements": "Si O O O O O Si O O O O O Si Si O Si O O O Si O O O Si O Si Si Si O O Si Si O Si Si Si O O O Si Si O Si O O Si O O O O O Si O Si O O O O Si O Si O Si O O O O O O O O O O O O O O O Hf Hf O O O O O Hf Hf Hf Hf O O O O O O O Hf O Hf Hf O Hf O Hf Hf O O O O O Hf O O O O O O Hf O O O Hf O O Hf Hf O Hf O O Hf O Hf Hf O Hf O O O O O O Hf Hf O O Ta Dy O Ta O O Ta O O Ta O Ta O O O O O Dy O O O O O Ta", "tags": "11011111001111111000010010000111011000100000100000101010101000101110011111122212122121211121221121222221222111211212211212111112221221221112221111111111111111111111111111", "positions_angstrom": [[9.624, 3.138, 11.584], [8.207, 9.974, 14.424], [5.498, 1.942, 8.012], [2.778, 8.35, 13.155], [8.086, 2.814, 12.123], [1.017, 7.444, 9.311], [2.357, 6.588, 9.698], [7.455, 7.155, 13.949], [8.62, 5.064, 6.912], [3.021, 6.167, 8.218], [4.036, 1.185, 12.716], [7.205, 5.174, 11.379], [6.194, 9.193, 11.143], [6.798, 3.851, 12.214], [5.22, 1.607, 17.043], [7.312, 5.653, 14.475], [5.202, 8.318, 12.075], [2.45, 4.68, 6.009], [6.457, 4.384, 8.241], [3.416, 8.642, 6.473], [3.221, 0.674, 7.652], [8.382, 6.089, 9.32], [1.993, 8.897, 7.269], [6.089, 3.212, 7.19], [4.542, 4.588, 16.576], [8.752, 9.887, 7.534], [2.376, 6.126, 6.703], [6.188, 8.374, 8.024], [5.011, 3.895, 6.186], [3.761, 5.985, 12.547], [2.484, 5.007, 12.28], [4.877, 1.521, 11.39], [9.232, 0.253, 6.235], [8.636, 5.798, 10.876], [7.719, 9.949, 15.965], [0.744, 7.982, 7.796], [3.233, 3.182, 8.005], [9.786, 8.64, 7.707], [2.029, 5.342, 10.731], [7.53, 5.58, 8.028], [8.826, 3.444, 6.813], [0.48, 1.343, 7.852], [0.002, 1.269, 6.292], [3.533, 9.895, 5.443], [3.311, 7.585, 10.538], [3.462, 3.5, 6.405], [7.404, 2.807, 6.342], [4.726, 8.61, 7.406], [8.807, 0.345, 8.853], [3.287, 2.171, 5.498], [6.948, 5.658, 16.067], [3.953, 1.818, 8.554], [10.398, 3.096, 13.006], [2.821, 0.724, 6.046], [9.995, 7.884, 14.85], [9.991, 2.781, 5.886], [5.594, 2.969, 11.609], [9.069, 2.975, 8.355], [3.742, 7.603, 12.131], [6.768, 6.92, 7.606], [9.789, 1.638, 8.912], [0.836, 6.633, 6.865], [2.88, 2.082, 13.41], [7.237, 9.408, 7.36], [5.846, 0.283, 11.085], [10.1, 1.996, 10.496], [9.725, 4.595, 10.943], [3.229, 7.18, 5.792], [1.272, 0.677, 5.531], [9.186, 6.995, 11.822], [6.461, 4.472, 13.7], [6.203, 8.596, 9.632], [9.095, 5.278, 20.807], [6.246, 5.202, 20.764], [8.93, 1.86, 20.933], [10.082, 5.271, 24.508], [2.025, 5.277, 24.547], [7.594, 3.529, 22.739], [2.409, 1.859, 19.424], [0.877, 0.022, 24.128], [8.77, 0.007, 19.056], [10.12, 3.521, 22.551], [2.027, 8.771, 24.547], [8.462, 8.782, 16.895], [4.827, 5.283, 24.489], [10.226, 0.148, 20.469], [3.458, 8.776, 23.013], [10.143, 3.542, 20.434], [2.472, 5.149, 19.371], [3.659, 0.221, 18.847], [4.829, 1.782, 24.491], [0.968, 1.792, 20.811], [10.119, 7.023, 22.551], [4.868, 7.028, 22.531], [1.046, 5.243, 20.79], [3.674, 8.773, 20.657], [8.71, 5.279, 23.035], [9.505, 7.317, 18.604], [8.71, 1.779, 23.035], [0.878, 7.024, 24.13], [7.596, 7.031, 22.74], [6.118, 0.031, 24.123], [4.827, 8.78, 24.487], [2.292, 8.933, 18.946], [0.879, 3.523, 24.13], [2.339, 0.023, 22.729], [4.867, 3.526, 22.535], [1.705, 6.958, 19.045], [3.356, 10.291, 15.824], [4.399, 5.987, 18.709], [6.12, 3.53, 24.122], [8.836, 5.023, 14.312], [6.279, 8.668, 20.579], [7.267, 5.281, 24.552], [3.785, 1.758, 20.927], [2.342, 3.526, 22.733], [10.083, 8.779, 24.507], [0.211, 1.676, 17.177], [9.324, 2.576, 18.446], [2.029, 1.772, 24.547], [3.98, 8.471, 17.796], [6.12, 7.031, 24.12], [3.709, 5.219, 20.935], [0.212, 5.745, 16.224], [5.274, 6.853, 20.429], [7.807, 8.655, 19.13], [0.071, 2.994, 15.601], [3.459, 1.776, 23.015], [7.27, 1.782, 24.557], [7.592, 0.032, 22.741], [5.25, 3.516, 20.442], [7.267, 8.782, 24.553], [3.458, 5.278, 23.015], [5.09, 10.39, 20.376], [2.339, 7.026, 22.728], [8.71, 8.782, 23.034], [8.932, 8.644, 20.853], [0.903, 8.916, 20.456], [6.224, 1.736, 20.162], [4.866, 0.029, 22.534], [10.087, 1.773, 24.504], [10.118, 0.019, 22.548], [10.447, 6.96, 20.451], [7.537, 1.58, 18.544], [2.71, 3.407, 12.453], [7.648, 9.154, 11.853], [10.146, 7.579, 16.709], [1.683, 9.444, 14.591], [3.481, 2.693, 14.818], [5.974, 5.388, 17.692], [3.854, 1.641, 10.127], [1.031, 0.35, 18.698], [8.83, 8.407, 13.131], [6.7, 6.921, 18.651], [3.794, 3.382, 18.88], [4.678, 10.024, 17.047], [1.361, 5.336, 13.469], [3.909, 2.828, 16.626], [1.645, 1.099, 13.696], [0.105, 0.303, 15.819], [1.192, 3.565, 18.967], [6.146, 9.528, 15.967], [1.176, 8.531, 16.979], [9.892, 1.081, 13.94], [6.293, 10.18, 18.587], [10.298, 9.608, 12.984], [2.238, 2.123, 17.203], [6.547, 3.799, 18.471], [7.958, 0.937, 16.622], [0.079, 4.615, 14.672]]}, "structure_after_r2SCAN": {"cell_angstrom": [10.5, 10.5, 30.0], "elements": "Si O O O O O Si O O O O O Si Si O Si O O O Si O O O Si O Si Si Si O O Si Si O Si Si Si O O O Si Si O Si O O Si O O O O O Si O Si O O O O Si O Si O Si O O O O O O O O O O O O O O O Hf Hf O O O O O Hf Hf Hf Hf O O O O O O O Hf O Hf Hf O Hf O Hf Hf O O O O O Hf O O O O O O Hf O O O Hf O O Hf Hf O Hf O O Hf O Hf Hf O Hf O O O O O O Hf Hf O O Ta Dy O Ta O O Ta O O Ta O Ta O O O O O Dy O O O O O Ta", "tags": "11011111001111111000010010000111011000100000100000101010101000101110011111122212122121211121221121222221222111211212211212111112221221221112221111111111111111111111111111", "positions_angstrom": [[9.724, 3.063, 11.496], [8.348, 9.802, 14.244], [5.498, 1.942, 8.012], [2.841, 8.054, 13.035], [8.211, 2.72, 12.056], [1.041, 7.454, 9.317], [2.373, 6.574, 9.675], [7.592, 6.989, 13.847], [8.62, 5.064, 6.912], [3.021, 6.167, 8.218], [4.186, 1.087, 12.683], [7.322, 5.064, 11.303], [6.265, 9.098, 11.119], [6.908, 3.739, 12.127], [5.253, 1.153, 16.635], [7.509, 5.476, 14.349], [5.303, 8.204, 12.062], [2.45, 4.68, 6.009], [6.457, 4.384, 8.241], [3.416, 8.642, 6.473], [3.221, 0.674, 7.652], [8.436, 6.085, 9.274], [1.993, 8.897, 7.269], [6.089, 3.212, 7.19], [4.868, 4.158, 16.274], [8.752, 9.887, 7.534], [2.376, 6.126, 6.703], [6.188, 8.374, 8.024], [5.011, 3.895, 6.186], [3.946, 5.778, 12.371], [2.621, 4.853, 12.143], [4.985, 1.426, 11.335], [9.232, 0.253, 6.235], [8.74, 5.687, 10.784], [7.84, 9.682, 15.775], [0.744, 7.982, 7.796], [3.233, 3.182, 8.005], [9.786, 8.64, 7.707], [2.056, 5.303, 10.668], [7.53, 5.58, 8.028], [8.826, 3.444, 6.813], [0.48, 1.343, 7.852], [0.002, 1.269, 6.292], [3.533, 9.895, 5.443], [3.426, 7.502, 10.463], [3.462, 3.5, 6.405], [7.404, 2.807, 6.342], [4.726, 8.61, 7.406], [8.807, 0.345, 8.853], [3.287, 2.171, 5.498], [7.268, 5.37, 15.955], [3.953, 1.818, 8.554], [10.556, 2.978, 12.871], [2.821, 0.724, 6.046], [10.163, 7.66, 14.603], [9.991, 2.781, 5.886], [5.719, 2.867, 11.501], [9.069, 2.975, 8.355], [3.883, 7.415, 12.034], [6.768, 6.92, 7.606], [9.789, 1.638, 8.912], [0.836, 6.633, 6.865], [2.913, 1.933, 13.218], [7.237, 9.408, 7.36], [5.962, 0.192, 11.063], [10.197, 1.895, 10.468], [9.827, 4.484, 10.798], [3.229, 7.18, 5.792], [1.272, 0.677, 5.531], [9.351, 6.844, 11.719], [6.59, 4.328, 13.617], [6.189, 8.525, 9.618], [9.186, 4.793, 20.467], [6.316, 4.768, 20.488], [8.961, 1.372, 20.537], [10.157, 4.76, 24.17], [2.1, 4.766, 24.209], [7.668, 3.018, 22.401], [2.511, 1.379, 19.112], [0.952, -0.49, 23.79], [8.948, -0.488, 18.777], [10.194, 3.009, 22.212], [2.101, 8.259, 24.209], [8.575, 8.454, 16.635], [4.901, 4.772, 24.151], [10.394, -0.359, 20.153], [3.532, 8.264, 22.674], [10.26, 3.087, 20.09], [2.577, 4.692, 19.027], [3.772, -0.249, 18.54], [4.903, 1.271, 24.152], [1.05, 1.335, 20.499], [10.194, 6.512, 22.213], [4.943, 6.516, 22.192], [1.143, 4.766, 20.434], [3.805, 8.23, 20.319], [8.785, 4.767, 22.697], [9.594, 6.909, 18.302], [8.784, 1.268, 22.697], [0.952, 6.512, 23.791], [7.67, 6.519, 22.401], [6.193, -0.48, 23.784], [4.902, 8.269, 24.148], [2.419, 8.457, 18.603], [0.953, 3.011, 23.792], [2.414, -0.488, 22.391], [4.942, 3.015, 22.196], [1.808, 6.49, 18.698], [3.47, 9.864, 15.507], [4.541, 5.507, 18.413], [6.194, 3.018, 23.784], [9.02, 4.87, 14.056], [6.397, 8.247, 20.318], [7.342, 4.769, 24.214], [3.86, 1.276, 20.6], [2.416, 3.015, 22.394], [10.157, 8.268, 24.169], [0.346, 1.369, 16.923], [9.479, 2.242, 18.219], [2.103, 1.261, 24.209], [4.114, 8.021, 17.478], [6.194, 6.519, 23.781], [3.78, 4.673, 20.6], [0.331, 5.469, 16.036], [5.368, 6.458, 20.11], [7.899, 8.216, 18.844], [0.156, 2.734, 15.423], [3.533, 1.264, 22.677], [7.344, 1.271, 24.219], [7.666, -0.479, 22.402], [5.35, 3.1, 20.134], [7.341, 8.271, 24.215], [3.532, 4.767, 22.677], [5.199, 9.944, 20.058], [2.413, 6.514, 22.39], [8.784, 8.27, 22.695], [9.048, 8.137, 20.548], [1.038, 8.425, 20.141], [6.298, 1.273, 19.963], [4.941, -0.482, 22.196], [10.161, 1.261, 24.165], [10.192, -0.492, 22.21], [10.542, 6.486, 20.121], [7.771, 1.156, 18.514], [2.792, 3.234, 12.208], [7.754, 8.995, 11.722], [10.256, 7.275, 16.455], [1.706, 9.183, 14.364], [3.349, 2.594, 14.648], [6.174, 4.919, 17.469], [3.915, 1.55, 10.115], [1.151, -0.098, 18.414], [8.954, 8.245, 12.982], [6.806, 6.506, 18.437], [3.91, 2.923, 18.504], [4.783, 9.603, 16.724], [1.554, 5.148, 13.377], [4.024, 2.46, 16.401], [1.71, 0.89, 13.421], [0.179, 0.034, 15.549], [1.325, 3.088, 18.626], [6.292, 9.188, 15.679], [1.303, 8.209, 16.725], [9.997, 0.89, 13.7], [6.409, 9.772, 18.323], [10.411, 9.438, 12.764], [2.37, 1.627, 16.922], [6.704, 3.308, 18.27], [8.055, 0.618, 16.52], [0.23, 4.353, 14.468]]}, "notes_on_the_results": {"known_limit": "Where our DFT code holds a lanthanide's 4f shell in the core, it uses pslibrary's PAW files with an added f projector. That projector was set by agreement with VASP, so a repeat in VASP isn't wholly independent. "}, "run_times": ["melt and quench of 2 cells with the learned potential PET-MAD, 64 runs (170 atoms): 2,599 to 6,915 s each on 4 vCPUs (AMD EPYC, Intel Xeon).", "r²SCAN relaxation in our DFT code, 128 runs (170 atoms): 125 to 1,267 s each on 16 vCPUs (AMD EPYC, Intel Xeon).", "HSE06 single point in our DFT code, 4 runs (170 atoms): 543 to 1,200 s each on 16 vCPUs (AMD EPYC, Intel Xeon)."]}